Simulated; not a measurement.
{"step": "Rh(cod)(Cp)* + H* → Rh(cod)* + CpH*", "abbreviations": {"cod": "1,5-cyclooctadiene, C8H12", "CpH": "cyclopentadiene, C5H6", "Cp": "cyclopentadienyl, C5H5"}, "face": "Rh(211)", "about": "Part of a network of reactions for the thermal atomic layer deposition of Rh on itself. The slab was cut from the crystal at rev-vdW-DF2's lattice (a = 3.811 Å), and is 8.4 Å thick, with its lowest 50% of atoms held. It has (111) terraces three atoms wide, between (100) steps. In rev-vdW-DF2's tests of this slab with Cl, CO and an adatom, a finer k-mesh than the energies' moved an energy of adsorption by up to 0.02 eV (1.3%), a wider cell (where the site was the same) by 0.006 eV (0.4%), and more held layers by 0.03 eV (1.7%), where the percentages are of those energies' mean size. The clean slab has no moment in rev-vdW-DF2, but r²SCAN+rVV10 has a magnetic state that is 2 meV an atom lower, which isn't used.", "method": "Plane-wave PAW DFT in our DFT code. rev-vdW-DF2 made the structures and vibrations, from starts that learned potentials proposed, and r²SCAN+rVV10, optB88-vdW and RPBE are single points on those structures. optB88-vdW is close kin to rev-vdW-DF2, so their agreement shows little, and RPBE has no dispersion, so it binds large fragments too weakly. A star marks what is adsorbed. Each fragment is alone in its cell on a clean face, where a film that grows is crowded and rough. Energies are electronic, with no zero-point energy unless they say so. The slab is Rh120, with its lowest 60 atoms held, in a cell of 1.78 nm² by 27.5 Å, with a dipole correction. Its k-mesh is 2×2 shifted for structures and 2×2 shifted for energies, which are extrapolated from a Gaussian smearing of 0.2 eV. Each energy had a search for lower electronic states. rev-vdW-DF2's also tested for a magnet, and the other methods have spin only where it found one. Wavenumbers are with the slab held still, so by the reduced mass the stretch of a bond to one of its atoms is too low, by up to about half where that atom is much the lighter. Reactants and products are each at their lowest found, and apart, from runs that aren't among those timed here. For a metal complex that any cycle doses, a whole silane, H2, O2, O3 and N2O, that is only among the forms in which it lands from the gas. Atoms count as bonded within 1.22 times the sum of their covalent radii plus 0.1 Å, and hollows of different stacking aren't told apart.", "search": "The learned potential PET-MAD began 32 scans, and refined the lowest. Another learned potential climbed from 32 copies of the lowest tops. DFT tried 3 of the lowest paths, and a lower one may exist. Moves between sites and conformers are taken to be faster than the step. One calculator jumped between all these structures, which is the likely cause of any warning on its trajectory's energy.", "known_errors": ["Against 15 barriers of small molecules on Ru, Rh, Ir and NiAl, derived from measurements (three are those of functionals that match molecular beams, one of them RPBE), the mean absolute error was 0.41 eV (46% of the mean size) in rev-vdW-DF2, 0.50 (55%) in r²SCAN+rVV10, 0.35 (39%) in optB88-vdW and 0.16 (18%) in RPBE. On average rev-vdW-DF2 put the 7 from the gas 0.56 eV (77%) too low, the 5 splittings on the surface 0.29 eV (31%) too low and the 3 recombinations 0.28 eV (22%) too high. In rev-vdW-DF2, 29 differences between them of over 0.2 eV (0.87 on average) were 58% off, and 86% had the right sign. So rev-vdW-DF2 missed our pass mark (0.2 eV and 25%, with differences under 50% off and 85% right in sign). RPBE met it. Trends between faces are barely tested. No measured case had a halogen, a precursor or a large ligand, or was on Mo or a silicide.", "In all 26 whole reactions that were checked against tabulated enthalpies (of metal halides, carbonyls and RuO₄), all four methods put the way from the gaseous precursor to the film too far uphill, by a mean 1.6 to 1.9 eV a molecule (47% to 57% of the mean size). Their spread doesn't show this error, and how it's shared among the steps is unknown.", "A random 162 steps were searched again on PET-MAD alone, about three times as hard and from another seed. In rev-vdW-DF2 its top was over 0.1 eV lower (about 14% of a typical barrier) in 24, and that much higher in 11. Only 10 of the lower ones were converged saddles that lead to the products, and those were at most 0.5 eV lower.", "As a test of the program alone, VASP made r²SCAN+rVV10 single points on the same structures for 1099 steps of smaller fragments without spin. Its barriers differed from our DFT code's by a mean 0.004 eV (0.6% of their mean size), and by at most 0.03."], "outcome": "The top is a saddle that was converged on DFT's forces, with a negative curvature along its mode. DFT relaxations from its two sides gave the structures before and after it. Those could stop at 0.05 eV/Å, so either may be a shelf and no true minimum. It's the highest point of a path of several stages, not all of which DFT followed.", "top_above_the_reactants_eV": {"rev-vdW-DF2": 0.94, "r²SCAN+rVV10": 0.98, "optB88-vdW": 0.81, "RPBE": 0.65, "range": "0.33 eV, 39% of their mean size (0.17 eV without RPBE)"}, "reaction_energy_eV": {"rev-vdW-DF2": -1.32, "r²SCAN+rVV10": -1.26, "optB88-vdW": -1.45, "RPBE": -2.21, "range": "0.95 eV, 61% of their mean size (0.19 eV without RPBE)", "signs": "agree"}, "rates": {"about": "By transition-state theory, at kT/h over the highest in free energy of the top and the two sides, with no tunnelling, diffusion or count of equivalent paths. Where two fragments meet, a constant is per site, and is to be multiplied by both coverages. The adsorbate's atoms vibrate harmonically on a rigid slab, with imaginary modes and those under 50 cm⁻¹ raised to that, which understates the entropy of what is loosely bound.", "°C": [200, 300, 400], "forward": {"rev-vdW-DF2_zero_point_change_to_the_top_eV": 0.1, "rev-vdW-DF2_prefactor_over_the_top_at_300_°C_per_s": "1.3e+13", "log10_rate_constant_per_s": {"rev-vdW-DF2": [2.0, 4.0, 5.3], "r²SCAN+rVV10": [1.5, 3.6, 5.0], "optB88-vdW": [3.4, 5.1, 6.3], "RPBE": [5.0, 6.5, 7.4], "range": [3.5, 2.9, 2.4], "range_without_RPBE": [1.9, 1.5, 1.3]}}, "backward": {"rev-vdW-DF2_zero_point_change_to_the_top_eV": -0.11, "rev-vdW-DF2_prefactor_over_the_top_at_300_°C_per_s": "1.1e+12", "log10_rate_constant_per_s": {"rev-vdW-DF2": [-10.8, -6.8, -4.0], "r²SCAN+rVV10": [-10.7, -6.7, -3.9], "optB88-vdW": [-10.8, -6.8, -4.0], "RPBE": [-17.3, -12.1, -8.5], "range": [6.6, 5.4, 4.6], "range_without_RPBE": [0.1, 0.1, 0.1]}}}, "in_rev-vdW-DF2": {"apart": {"Rh(cod)(Cp)*": "Rh to 5 Rh; C to 1 Rh (×5)", "H*": "H to 2 Rh", "Rh(cod)*": "Rh to 5 Rh", "CpH*": "C to 1 Rh (×4)"}, "along_the_path": {"before": {"eV_against_the_top_on_the_structures_mesh": -0.29, "parting_Rh1–C28_Å": 2.15, "forming_C30–H32_Å": 1.15, "bonded": "Rh to 5 Rh; C to 1 Rh (×4); H to 1 Rh"}, "top": {"eV_against_the_top_on_the_structures_mesh": 0.0, "parting_Rh1–C28_Å": 2.93, "forming_C30–H32_Å": 1.15, "bonded": "Rh to 5 Rh; C to 1 Rh (×3); H to 1 Rh"}, "after": {"eV_against_the_top_on_the_structures_mesh": -0.22, "parting_Rh1–C28_Å": 4.52, "forming_C30–H32_Å": 1.12, "bonded": "Rh to 5 Rh; C to 1 Rh (×3); H to 1 Rh (×3); C to 2 Rh"}}, "at_the_top": {"bonds_to_the_slab_Å": {"Rh1–Rh(s)": [2.67, 2.68, 2.72, 2.73, 2.88], "C14–Rh(s)": [2.09], "C22–Rh(s)": [2.17], "C24–Rh(s)": [2.08], "H32–Rh(s)": [1.88]}, "own_bonds_Å": {"Rh1–C2": 2.21, "Rh1–C4": 2.19, "C2–C4": 1.4, "C4–C6": 1.52, "C6–C9": 1.54, "Rh1–C12": 2.18, "C9–C12": 1.54, "C12–C14": 1.48, "C14–C16": 1.52, "C2–C19": 1.5, "C16–C19": 1.54, "C22–C24": 1.5, "C24–C26": 1.46, "C26–C28": 1.37, "C22–C30": 1.53, "C28–C30": 1.49, "C30–H32": 1.15}, "bader_charge_e": -0.12, "bader_charges_e": {"Rh1": 0.2, "C2": -0.08, "C4": -0.09, "C6": 0.04, "C9": 0.04, "C12": -0.1, "C14": -0.09, "C16": 0.04, "C19": 0.03, "C22": -0.1, "C24": -0.1, "C26": -0.05, "C28": -0.06, "C30": 0.01}, "work_function_eV": {"clean": 5.14, "with_it": 4.23}, "d_band_centre_of_the_bonded_atoms_when_clean_eV": -1.77, "largest_move_of_a_slab_atom_Å": 0.23, "wavenumbers_cm-1": "44i 62 69 80 98 122 127 129 143 153 190 200 226 242 270 287 333 334 342 361 386 444 524 543 556 608 616 669 716 733 757 771 775 778 802 807 836 845 859 864 879 916 935 953 957 982 991 993 1008 1023 1035 1076 1078 1103 1127 1140 1160 1174 1177 1198 1206 1214 1226 1246 1275 1288 1293 1314 1322 1324 1334 1375 1381 1420 1438 1451 1462 1465 2388 2755 2762 2777 2792 2864 2885 2889 2892 2896 2909 2913 2927 2966 2997 3006 3097 3185", "structure_Å": "Rh1 0.00 0.00 1.02; C2 1.15 -1.63 1.97; H3 2.03 -1.77 1.30; C4 1.21 -0.48 2.78; H5 2.09 0.16 2.66; C6 0.46 -0.40 4.10; H7 0.89 0.41 4.71; H8 0.64 -1.33 4.66; C9 -1.05 -0.17 3.91; H10 -1.30 0.87 4.16; H11 -1.63 -0.79 4.61; C12 -1.55 -0.47 2.48; H13 -2.42 0.19 2.26; C14 -1.88 -1.87 2.16; H15 -2.96 -2.11 2.29; C16 -0.99 -2.92 2.78; H17 -1.01 -2.80 3.88; H18 -1.42 -3.93 2.59; C19 0.47 -2.93 2.28; H20 0.53 -3.54 1.35; H21 1.10 -3.48 3.01; C22 -0.34 4.47 0.97; H23 -0.03 5.54 1.06; C24 -1.69 4.24 1.57; H25 -2.23 5.10 1.99; C26 -1.59 3.02 2.37; H27 -2.43 2.61 2.95; C28 -0.30 2.56 2.40; H29 0.09 1.77 3.04; C30 0.60 3.51 1.70; H31 1.25 4.06 2.40; H32 1.37 2.90 1.11; Rh(s) -0.10 1.39 -1.34; Rh(s) 0.43 -1.25 -1.37; Rh(s) 2.29 0.51 -0.65; Rh(s) -2.30 0.95 0.03; Rh(s) -1.79 -1.75 0.07; Rh(s) -0.64 4.08 -1.15; Rh(s) -2.93 3.60 0.03; Rh(s) 1.81 3.16 -0.70"}}, "notes": ["Whatever has over nine atoms other than H is in a wider cell than the rest. Each energy is taken against its own cell's clean slab."], "doubts": ["Some of these results are doubtful; see the notes after them."], "notes_on_the_results": {"doubts": ["Rh(cod)(Cp)* has a ring that lies on the slab, and holds its Rh by only one carbon, so it's well on the way to splitting."]}, "run_times": ["a search for a fragment's poses with the learned potential PET-MAD (151 atoms): 1,930 s on 16 vCPUs (Intel Xeon).", "a search for a step's saddles with the learned potential PET-MAD (152 atoms): 4,755 s on 16 vCPUs (AMD EPYC).", "rev-vdW-DF2 search for a saddle and its ends in our DFT code, with the learned potential PET-MAD choosing the steps (152 atoms): 11,339 s on 16 vCPUs (Intel Xeon).", "rev-vdW-DF2 relaxation of a slab in our DFT code (120 atoms): 124 s on 16 vCPUs (AMD EPYC).", "rev-vdW-DF2 single point on a slab in our DFT code, with a search for lower electronic states, 3 runs (120 to 152 atoms): 92 to 717 s each on 16 vCPUs (AMD EPYC).", "r²SCAN+rVV10 single point on a slab in our DFT code, with a search for lower electronic states, 2 runs (120 to 152 atoms): 231 to 627 s each on 16 vCPUs (AMD EPYC, Intel Xeon).", "optB88-vdW single point on a slab in our DFT code, with a search for lower electronic states, 2 runs (120 to 152 atoms): 148 to 150 s each on 16 vCPUs (AMD EPYC).", "RPBE single point on a slab in our DFT code, with a search for lower electronic states, 2 runs (120 to 152 atoms): 76 to 312 s each on 16 vCPUs (AMD EPYC, Intel Xeon).", "searches for saddles and their ends with a learned potential, and not DFT (152 atoms): 45 s on one shared H100.", "rev-vdW-DF2 force constants of an adsorbate by finite differences in our DFT code, 6 runs (152 atoms): 1,928 to 7,204 s each on 16 vCPUs (AMD EPYC, Intel Xeon)."]}